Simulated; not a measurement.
{"formula": "ZnCoSnO4", "space_group": "Imma", "property": "effective masses", "method": {"name": "r²SCAN+U without spin–orbit coupling or phonons, as the bare bands' conductivity masses, averaged over each edge's carriers at 300 K", "program": "The DFT code and BoltzTraP2 26.3.1", "known_error": "We have no test on magnets, whose masses depend strongly on the functional and the U."}, "notes": ["A carrier's mass is the harmonic mean over directions.", "The distance to the next band is the least at one k-point, among the states within 0.1 eV of the edge.", "The moments are held in their order, which a real crystal may have lost at 300 K. Another order, even of nearly the same energy, can halve or double a heavy mass.", "Values are capped at 50 mₑ. A heavier mass is only rough, and the interpolation's noise can make it far too light.", "These masses can depend strongly on the U, and with the same U two codes differed by a quarter in one of our tests. Real carriers in such a crystal may hop as small polarons, which are left out.", "The remaining notes are on the crystal's structure and ground state.", "In our tests on oxides, the gap in r²SCAN with a U missed measured ones by 0.5 eV on average, and was about as often too wide as too narrow.", "r²SCAN+U can choose the wrong magnetic order, or give one to a crystal that really has none."], "caution": "Some of these results are doubtful; see the notes after them.", "values": {"electron_mass_mₑ": 0.28, "electron_masses_by_direction_mₑ": {"along c": 0.27, "along b": 0.27, "along a": 0.28}, "electron_density_of_states_mass_mₑ": 0.27, "effective_density_of_conduction_states_at_300_K_per_cm3": 3.5e+18, "distance_to_the_next_conduction_band_of_its_spin_eV": 1.98, "hole_mass_mₑ": 2.1, "hole_masses_by_direction_mₑ": {"along a": 1.4, "along b": 1.5, "along c": "over 50"}, "hole_density_of_states_mass_mₑ": 4.0, "effective_density_of_valence_states_at_300_K_per_cm3": 2e+20, "distance_to_the_next_valence_band_of_its_spin_eV": 0.0}, "structure": {"cell": {"a": 5.982, "b": 6.237, "c": 8.691}, "sites": [["Zn", "4e", 0, 0.25, 0.6405], ["Co", "4c", 0.25, 0.25, 0.25], ["Sn", "4a", 0, 0, 0], ["O", "8h", 0, 0.016, 0.2344], ["O", "8i", 0.2333, 0.25, 0.0015]], "relaxed_in": "r²SCAN+U (U = 2.3 eV on Co)", "starting_structure": "a calculated one from the Alexandria database"}, "ground_state": {"method": "r²SCAN+U", "program": "dft", "energy_above_hull_meV_per_atom": 0, "magnetic_order": "antiferromagnetic"}, "notes_on_the_results": {"notes": ["Holes: 1.37 mₑ along a, 1.50 along b and 140 along c, with a harmonic mean of 2.14. Their density-of-states mass, with all bands and valleys, is 4.03 mₑ. At the edge's own wavevector, the next band of its spin lies 0.02 eV lower. Among the states within 0.1 eV of the edge, that vertical distance falls to zero.", "The gap of these bands, 1.36 eV, is well under HSE06's, 2.31, but HSE06 can overstate the gaps of such compounds, so either may be the nearer.", "The magnetic cell is twice as large as the crystal's primitive cell. That folds the bands, so the next band can be the same one, brought from another wavevector."]}, "run_times": {"this_property": ["r²SCAN+U single point with band energies, 6 runs (28 atoms, 144 k-points, spin-polarised): from 33 s (bands at 42 k-points) to 2.1 min (bands at 320 k-points) on 16 vCPUs (AMD EPYC), summing to 6.5 min.", "BoltzTraP2, band interpolation and Boltzmann transport (28 atoms, 12 bands, 328 irreducible k-points): 13 s on 4 vCPUs (Intel Xeon).", "Together these used 1.7 vCPU-hours."]}}